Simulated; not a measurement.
{"formula": "Gd2VZnAs2O2", "space_group": "P-4m2", "property": "Mössbauer parameters", "of": {"nucleus": "155Gd"}, "method": {"name": "r²SCAN", "program": "dft", "known_error": "In our tests its isomer shifts missed 17 measured ones by 0.02 mm/s on average, of a range of 0.7."}, "notes": ["The parameters are for atoms at rest. Velocities are for the γ ray of 86.5 keV. The coupling is eQVzz, for the ground level's tabulated quadrupole moment Q of +1270 mb (Stone, IAEA, INDC(NDS)-0833, 2021).", "The isomer shift is against a source in SmPd₃, from the density at the nucleus by a straight line that is fitted to the measured shifts of 17 sites. Thirteen of those sites are in closely related silicides, and none is in an oxide. In our tests on three metals, Vzz was 0.4 to 1.6 times the measured one.", "Spin–orbit coupling is left out, which can move the gradients at and beside Gd. In our tests it moved some heavy elements' by next to nothing, and Bi's in Bi₂Se₃ by over half.", "The gradients are those of the magnetic state, whose order, uneven filling of the orbitals or slight distortion can give a site a gradient or an asymmetry that the structure's symmetry forbids.", "A range runs over a site's atoms, which the magnetic state makes differ.", "The remaining notes are on the crystal's structure and ground state.", "r²SCAN can give a metal moments that are too large, or that the real one lacks, and can choose the wrong order."], "caution": "The crystal's structure or ground state is in some doubt; see the notes after the results.", "structure": {"cell": {"a": 3.977, "c": 8.901}, "sites": [["Gd", "2g", 0, 0.5, 0.3744], ["V", "1a", 0, 0, 0], ["Zn", "1b", 0.5, 0.5, 0], ["As", "2g", 0, 0.5, 0.8224], ["O", "1c", 0.5, 0.5, 0.5], ["O", "1d", 0, 0, 0.5]], "relaxed_in": "r²SCAN", "starting_structure": "a calculated one from the Open Quantum Materials Database"}, "values": {"sites": {"Gd": {"isomer_shift_mm_per_s": {"from": 0.52, "to": 0.55}, "quadrupole_coupling_mm_per_s": 6.25, "Vzz_1e21_V_per_m2": 14.2, "asymmetry": {"from": 0.01, "to": 0.04}, "Vzz_axis": "along c"}}}, "ground_state": {"method": "r²SCAN", "program": "dft", "energy_above_hull_meV_per_atom": 56, "magnetic_order": "ferrimagnetic", "kind_of_order_is_decided_in_this_method": false}, "notes_on_the_results": {"notes": ["No hyperfine field is given, since in our tests at Eu and Gd its contact part was 3 to 8 times the whole measured field.", "The remaining notes are on the crystal's structure and ground state.", "The magnetic order is undecided, since the lowest states are too close to rank with confidence.", "In its magnetic order, a distortion shifts atoms by up to 0.03 Å, which is averaged out in the structure that is given."]}, "run_times": {"this_property": ["r²SCAN single point with electric field gradients, 2 runs (8 atoms, spin-polarised): 2.7 min (1,320 k-points) and 5.0 min (2,700 k-points) on 16 vCPUs (Intel Xeon)."]}}